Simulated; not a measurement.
{"material": "amorphous Sn₄₉Zn₂₆Al₁₈In₇ oxide", "nominal_atomic_percent": {"Al": 6.88, "In": 2.68, "O": 61.76, "Sn": 18.74, "Zn": 9.94}, "how_its_cells_were_made": "The learned potential PET-MAD-S 1.6 cooled 6 melts of about 101 atoms (starting temperature 3200 to 3900 K) at 70 to 86 K/ps, with its pressure corrected to DFT's, to 45% of their starting temperature, and then to 300 K in a few ps. VASP, in r²SCAN+rVV10 without spin, then relaxed each glass's atoms and volume at 0 K. Springs kept the hot anions from pairing. So fast a quench leaves more disorder than a real glass has, and the composition may really crystallise or unmix.", "cell": "Number 5 of 6. One cell's values scatter about the glass's.", "atoms_in_the_cell": {"Al": 6, "In": 2, "O": 60, "Sn": 19, "Zn": 10}, "structure": {"method": "A learned potential's quench, last relaxed in r²SCAN+rVV10 by our DFT code.", "cubic_cell_side_angstrom": 10.656, "positions_angstrom": {"Al": [[3.26, 5.98, 8.18], [9.48, 6.88, 1.96], [4.54, 8.48, 9.7], [9.98, 9.61, 5.8], [2.02, 3.25, 7.5], [8.13, 0.12, 9.71]], "In": [[3.82, 0.87, 1.75], [3.35, 0.35, 8.75]], "O": [[10.51, 9.91, 7.44], [5.25, 1.14, 5.25], [4.46, 4.62, 8.53], [7.74, 2.56, 1.27], [4.27, 4.79, 0.64], [8.12, 9.26, 8.89], [4.28, 6.47, 6.52], [4.99, 9.18, 8.08], [6.76, 3.62, 9.63], [10.29, 3.61, 0.42], [9.36, 1.37, 9.55], [3.49, 2.17, 7.58], [9.97, 6.75, 8.21], [9.36, 7.73, 3.58], [8.48, 8.12, 1.09], [1.28, 2.19, 6.22], [3.88, 3.48, 5.33], [6.72, 5.35, 1.04], [8.26, 1.94, 4.16], [0.99, 3.23, 8.9], [5.21, 2.46, 1.92], [3.03, 10.34, 6.6], [7.32, 0.12, 0.67], [6.51, 4.15, 3.88], [6.32, 7.56, 3.04], [10.44, 0.24, 4.66], [6.84, 3.34, 6.69], [1.87, 4.21, 1.96], [8.27, 9.26, 5.96], [0.4, 8.23, 5.69], [0.62, 6.67, 2.14], [2.48, 7.68, 7.7], [5.75, 8.84, 5.49], [9.16, 5.19, 2.63], [2.25, 4.92, 7.06], [5.96, 8.31, 10.64], [1.2, 9.29, 2.56], [3.11, 7.56, 1.41], [7.46, 10.04, 3.24], [3.12, 9.42, 10.09], [1.36, 0.71, 9.28], [0.38, 2.5, 3.44], [9.5, 6.01, 0.16], [6.89, 1.12, 8.89], [4.89, 9.83, 2.41], [9.89, 4.24, 5.0], [7.26, 6.48, 8.9], [2.8, 0.86, 3.74], [1.86, 1.21, 1.26], [4.09, 5.67, 3.34], [10.04, 0.69, 1.59], [4.48, 1.11, 10.38], [1.44, 5.76, 4.44], [9.15, 4.31, 8.23], [1.78, 5.8, 9.73], [7.69, 6.33, 5.61], [0.15, 8.49, 10.01], [9.21, 1.69, 6.89], [4.24, 6.81, 9.45], [3.03, 7.99, 4.54]], "Sn": [[8.75, 7.6, 9.79], [0.42, 1.83, 10.63], [8.0, 2.69, 8.17], [2.54, 5.75, 0.97], [5.39, 4.49, 2.33], [1.04, 7.74, 3.88], [0.36, 4.53, 3.2], [3.26, 5.38, 5.18], [0.93, 0.57, 2.97], [6.17, 2.05, 0.07], [5.73, 5.47, 9.87], [10.03, 2.26, 5.19], [0.66, 8.25, 8.07], [7.57, 8.0, 4.57], [8.29, 1.04, 2.4], [3.9, 8.5, 6.36], [3.28, 1.47, 5.58], [10.63, 4.9, 9.48], [6.67, 8.98, 1.62]], "Zn": [[1.68, 8.8, 0.62], [8.17, 4.92, 4.38], [8.3, 5.83, 7.31], [5.01, 3.51, 7.14], [6.5, 2.55, 4.91], [0.14, 1.08, 7.87], [4.26, 7.74, 2.99], [5.62, 10.32, 4.17], [6.82, 9.28, 7.34], [8.44, 4.34, 0.96]]}}, "density": {"method": "The volume that VASP's r²SCAN+rVV10 gave after the learned potential's quench.", "known_error": "It was 4% from the measured density (root mean square) in 45 oxide glasses and dense films.", "g_per_cm3": 5.85}, "thermal_conductivity": {"method": "Calculated by the harmonic theory of Allen and Feldman, in r²SCAN+rVV10 without spin, by our plane-wave PAW DFT code. That relaxed the cell's atoms again at its volume, to 0.003 eV/Å, and found its force constants by perturbation theory, at 500 eV and Γ. They were interpolated to 4×4×4 wavevectors, with the long-ranged forces of the Born charges. A mode's diffusivity sums its couplings to the others by the heat flux, and we gave that sum's delta function a Gaussian's standard deviation of 1.1 meV, which is four spacings of the lower half of the modes. The modes have Bose–Einstein statistics, and the structure is frozen at every temperature. Anharmonicity, the long free paths of sound waves, any electrons' heat and a film's interfaces are left out.", "known_error": "It usually reads low, and it failed its check on films. For about 55 bulk oxide glasses at room temperature, it gave a median 0.8 of the measured value, and 0.65 to 1.1 for eight in ten. About a quarter of those were measured as diffusivities, which we multiplied by our own heat capacities. For 19 oxide and nitride films the median was 0.8 too, but that range was 0.5 to 1.6, and it predicted the changes between one laboratory's films no better than assuming none. In–Zn and In–Ga–Zn oxides read 0.45 to 0.75, and no oxide of Hf or Zr could be checked. Other temperatures are nearly unchecked, and the cold values can be much lower still, as Si₃N₄'s was at 100 K.", "at_300_k_w_per_m_k": 0.761, "along_x_y_and_z_at_300_k_w_per_m_k": [0.763, 0.737, 0.782], "by_temperature_w_per_m_k": {"100 K": 0.42, "150 K": 0.556, "200 K": 0.649, "250 K": 0.715, "300 K": 0.761, "400 K": 0.818, "500 K": 0.849, "600 K": 0.868}}, "dielectric_response": {"method": "Perturbation theory in r²SCAN+rVV10 by our DFT code, on a shifted 2×2×2 mesh, with the ions' part from the harmonic modes at Γ. One soft mode can dominate that part in a cell.", "known_error": "These weren't themselves checked against measurements. In 356 oxide cells both constants were a median 2% above those of a method in VASP, whose static constant erred by about 25% against measured oxides. That one was 1.6 to 1.8 times too high for five of nine films with much La or Zr, and only 0.4 to 0.6 of the four highest measured constants, those of Nb₂O₅, SrTa₂O₆, LaLuO₃ and a bismuth borate.", "electronic_dielectric_constant": 3.95, "static_dielectric_constant": 14.0, "mean_born_charges_e": {"Al": 2.83, "In": 3.36, "O": -2.02, "Sn": 3.98, "Zn": 2.19}}, "run_times": ["r²SCAN+rVV10 relaxation, perturbation theory with a field and Allen–Feldman sums in our DFT code (97 atoms): 472 s on 16 vCPUs (AMD EPYC)."]}